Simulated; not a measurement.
{"formula": "ZnSe", "space_group": "F-43m", "property": "point defect", "of": {"defect": "O on Se's site"}, "method": {"name": "HSE06 supercell at one k-point, with the atoms relaxed from where r²SCAN left them after a search in PBEsol, and corrected for its size, with r²SCAN's changes of energy in a larger supercell of 128 atoms", "program": "VASP 6.6.1, with our DFT code for the band gap and the permittivities, and pydefect 0.10.1 for the correction", "known_error": "This sort of defect wasn't checked systematically, but donors' levels deeper than 0.1 eV were 0.3 eV from measured ones on average, and anion vacancies' 0.5 eV; those tests had no larger supercell and no relaxation in the hybrid."}, "notes": ["An electron that might trap itself beside it wasn't sought. Only the nearest neighbours are listed, so longer bonds may be left out.", "The remaining notes are on the crystal's structure and ground state.", "The gap in r²SCAN is typically 20 to 30% too narrow, by our tests."], "caution": "Some of these results are doubtful; see the notes after them.", "structure": {"cell": {"a": 5.666}, "sites": [["Zn", "4a", 0, 0, 0], ["Se", "4c", 0.25, 0.25, 0.25]], "relaxed_in": "r²SCAN", "starting_structure": "a measured one from the Crystallography Open Database"}, "values": {"host_band_gap_eV": 2.42, "stable_charges": [0], "transition_levels": []}, "ground_state": {"method": "r²SCAN", "program": "our DFT code", "energy_above_hull_meV_per_atom": 0, "magnetic_order": "none"}, "notes_on_the_results": {"notes": ["Charges from +2 to −2 were calculated, in a supercell of 54 atoms whose images lie 12.0 Å apart. There, at one mean-value k-point, away from Γ, VASP relaxed 15 defect structures with PBEsol, and then, with r²SCAN, the best at each charge that the defect held. A relaxation stops, often at its first step in the second functional, once it is predicted to gain under 4 meV more in the first or 8 meV in the second, and that gain is counted. One that runs out of steps may have up to 50 meV left. The size correction (after Kumagai and Oba) uses a static permittivity of 9.5.", "VASP then relaxed the perfect cell and four of the defect's structures in HSE06, on the same lattice. The perfect cell's atoms hardly moved. The valence-band top is the perfect cell's highest level, moved by r²SCAN's step from its k-point to the true top, and the gap of 2.4 eV is HSE06's by our DFT code.", "With r²SCAN, VASP also relaxed the states that are stable or nearly so in a larger supercell, of 128 atoms whose images lie 16.0 Å apart, and corrected them likewise. That changed their energies by −0.12 eV at 0 and −0.10 eV at −1. HSE06 wasn't run in that cell, and its energies at those charges are given the same changes.", "The defect is neutral at every Fermi level, with no level found in the gap. No positive state was found to be stable in the gap. No negative state was found to be stable in the gap (though the crossing (0/−1) lies only 0.41 eV inside the conduction band).", "Counting from the valence-band top, the study from r²SCAN's energies, in the same gap, has no level in the gap.", "At a charge of 0, it has 4 Zn at 2.09 Å, where Se had 4 Zn at 2.45 Å.", "The defect's own relaxation in HSE06 gained 0.01 eV at +2, 0.00 eV at 0, 0.00 eV at −1 and 0.01 eV at −2.", "HSE06 often makes so wide a gap too narrow, by a few tenths of an eV or, in the widest, by over 2 eV, so levels may lie further from one edge or both than is given, and one just inside the true gap may be missed."]}, "run_times": {"this_property": ["Our DFT code, r²SCAN single point (2 atoms, 6×6×6 k-mesh): 4 s on 4 vCPUs (Intel Xeon).", "Our DFT code, HSE06 single point (2 atoms, 6×6×6 k-mesh): 4 s on 16 vCPUs (Intel Xeon).", "Our DFT code, r²SCAN single point with band energies (2 atoms, 7×7×7 k-mesh, bands at 4 k-points): 4 s on 4 vCPUs (Intel Xeon).", "Our DFT code, r²SCAN DFPT Γ-point phonons, permittivity and Born charges with their ground state (2 atoms, 7×7×7 k-mesh, 10×10×10 k-mesh for the density and further k-points of its own for the field's response): 21 s on 4 vCPUs (Intel Xeon).", "pydefect, finite-size charge corrections, 20 runs: 2 to 3 s each on 4 vCPUs, summing to 47 s.", "Its runs, timed or not, include those on the perfect crystal, and the semilocal search for the defect's structures."]}}